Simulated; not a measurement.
{"formula": "Li2AgF6", "space_group": "P4_2/mnm", "property": "electric field gradients and quadrupole couplings", "method": {"name": "r²SCAN", "program": "dft", "known_error": "In our tests on 74 crystals, none a known magnet or with a U, 83 quadrupole couplings lay typically 10% from the measured ones, but small ones can be far off, and in four salts with nearly degenerate d orbitals Fe's Mössbauer splittings were mostly 1.6 to 3 times too large."}, "notes": ["The gradients are for atoms at rest. Vzz is the tensor's principal value of largest size. A coupling is the size of eQVzz/h, for the isotope's tabulated quadrupole moment Q (Stone, IAEA, INDC(NDS)-0833, 2021). A site's number counts its element's sites in the structure's order.", "The gradients are those of the magnetic state, whose order, uneven filling of the orbitals or slight distortion can give a site a gradient or an asymmetry that the structure's symmetry forbids. Where it makes a site's atoms differ, the largest is given. An NQR line leaves out the hyperfine field of that order, which would split it.", "The remaining notes are on the crystal's structure and ground state.", "r²SCAN can choose the wrong magnetic order, or give one to a crystal that really has none."], "caution": "The crystal's structure or ground state is in some doubt; see the notes after the results.", "values": {"sites": {"Li": {"Vzz_1e21_V_per_m2": 0.061, "asymmetry": 0.61, "Vzz_axis": "at right angles to c (towards a neighbouring F)", "isotope": "7Li", "quadrupole_coupling_size_MHz": 0.059, "highest_NQR_line_MHz": 0.031}, "Ag": {"Vzz_1e21_V_per_m2": -19.5, "asymmetry": 0.17}, "F1": {"Vzz_1e21_V_per_m2": 16.6, "asymmetry": 0.22}, "F2": {"Vzz_1e21_V_per_m2": 24.1, "asymmetry": 0.16}}}, "structure": {"cell": {"a": 4.749, "c": 8.928}, "sites": [["Li", "4e", 0, 0, 0.3418], ["Ag", "2a", 0, 0, 0], ["F", "4f", 0.3101, 0.3101, 0], ["F", "8j", 0.3105, 0.3105, 0.337]], "relaxed_in": "r²SCAN", "starting_structure": "a calculated one from the Materials Project"}, "ground_state": {"method": "r²SCAN", "program": "dft", "energy_above_hull_meV_per_atom": 0, "magnetic_order": "antiferromagnetic"}, "notes_on_the_results": {"notes": ["The remaining notes are on the crystal's structure and ground state.", "Without a U, the gap in r²SCAN of a compound with moments on an open d shell can be several times too narrow."]}, "run_times": {"this_property": ["r²SCAN single point with electric field gradients (36 atoms, 108 k-points, spin-polarised): 45 s on 16 vCPUs (Intel Xeon)."]}}